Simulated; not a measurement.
{"formula": "Li2PbGeS4", "space_group": "I-42m", "property": "Bader charges", "method": {"name": "r²SCAN, with Bader's analysis of the density", "program": "our DFT code", "known_error": "In our tests on over 100 crystals, our DFT code's and VASP's mean charges of an element differed by 0.01 e in the median, and by about 0.3 e at most, in perchlorates, where our DFT code's match a calculation with all the electrons."}, "notes": ["A Bader charge is not an oxidation state: in a salt it's usually smaller, and in an alloy it also counts how the atoms share the space.", "Our own script averages the atoms' charges, and gives any maximum of the density on a bond between two like atoms of a non-metal or metalloid to those atoms.", "The values leave out spin–orbit coupling.", "The remaining notes are on the crystal's structure and ground state.", "The gap in r²SCAN is typically 20 to 30% too narrow, by our tests.", "With spin–orbit coupling a gap in r²SCAN is usually too narrow, so it needn't be nearer the real one than the gap without."], "values": {"mean_charges_e": {"Li": 0.89, "Pb": 1.15, "Ge": 1.45, "S": -1.1}, "mean_basin_volumes_Å3": {"Li": 3.8, "Pb": 24.8, "Ge": 12.2, "S": 30.7}}, "structure": {"cell": {"a": 6.523, "c": 7.872}, "sites": [["Li", "4d", 0, 0.5, 0.25], ["Pb", "2a", 0, 0, 0], ["Ge", "2b", 0, 0, 0.5], ["S", "8i", 0.197, 0.197, 0.3388]], "relaxed_in": "r²SCAN", "starting_structure": "a measured one from the Crystallography Open Database"}, "ground_state": {"method": "r²SCAN", "program": "our DFT code", "energy_above_hull_meV_per_atom": 0, "magnetic_order": "none"}, "run_times": {"this_property": ["Our DFT code, r²SCAN single point with Bader charges (8 atoms, 6×6×6 k-mesh): 8 s on 4 vCPUs (AMD EPYC)."]}}